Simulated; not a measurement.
{"formula": "In3SiF7", "space_group": "Cm", "property": "surface energy and band edges", "of": {"face": "(1 1 -2)", "terminations": ["In, with F at 0.91 Å and F at 1.09 Å beneath it as cut", "In, with F at 0.67 Å, F at 0.83 Å and In at 1.52 Å beneath it as cut"]}, "method": {"name": "r²SCAN+rVV10 on a slab", "program": "dft"}, "notes": ["The cut isn't flat, but goes round some atoms.", "The slab's two sides differ, so its energy and stress are their means, and any pair of numbers is in the order of the terminations.", "The slab is bare and stoichiometric. A learned potential (PET-OMat) chose its cut.", "The remaining notes are on the crystal's structure and ground state.", "The gap of a halide in r²SCAN+rVV10 is typically 25 to 35% too narrow, by our tests."], "caution": "Some of these results are doubtful; see the notes after them.", "structure": {"cell": {"a": 7.763, "b": 7.684, "c": 6.874, "beta": 116.73}, "sites": [["In", "2a", 0, 0, 0], ["In", "4b", 0.0281, 0.2422, 0.5516], ["Si", "2a", 0.5291, 0, 0.1073], ["F", "2a", 0.0543, 0, 0.3566], ["F", "2a", 0.3946, 0, 0.2496], ["F", "2a", 0.6687, 0, 0.9796], ["F", "4b", 0.1719, 0.3427, 0.2835], ["F", "4b", 0.3864, 0.1563, 0.9444]], "relaxed_in": "r²SCAN+rVV10", "starting_structure": "a calculated one from the Alexandria database", "slab": {"atoms": 66, "thickness_A": 18.8, "surface_cell": {"a": 5.46, "b": 10.89, "gamma": 101.0}}}, "values": {"mean_surface_energy_J_per_m2": null, "ionisation_energy_eV": null, "electron_affinity_eV": null}, "ground_state": {"method": "r²SCAN+rVV10", "program": "dft", "energy_above_hull_meV_per_atom": 32, "magnetic_order": "none"}, "notes_on_the_results": {"notes": ["As cut, the slab has an electric field inside, from a polar cut or from charge that passes between its sides, and it wasn't relaxed. Another termination of this face needn't have one. Such a field tilts a slab's levels, and makes its energy depend on its thickness. So its figures are unreliable, and none is given as a value.", "The cut breaks 1.7 In–F (2.66 Å) bonds per nm², besides 5.1 In–F (2.72 to 2.76 Å) contacts, for the two new faces together."], "on_the_method": {"known_error": "None applies, since it gives no value."}}, "run_times": {"this_property": ["The learned potential PET-OMat, first guess at the structure, which DFT may not use (11 atoms): 10 s on 4 vCPUs (AMD EPYC).", "The learned potential PET-OMat, screening and relaxations of candidate slabs, 5 runs (at most 128 atoms): from 1.7 min (1 face) to 8.2 min (12 faces) on 16 vCPUs (AMD EPYC), summing to 17 min.", "r²SCAN+rVV10 single point, 18 runs: from 7 s (22 atoms, 30 k-points) to 4.3 min (55 atoms, 80 k-points, cell with vacuum) on 16 vCPUs (AMD EPYC), summing to 15 min.", "r²SCAN+rVV10 single point, 6 runs: from 10 s (11 atoms, 60 k-points) to 25 s (22 atoms, 40 k-points) on 4 vCPUs (AMD EPYC), summing to 82 s.", "r²SCAN+rVV10 relaxation in a fixed cell, 2 runs (6 k-points, cell with vacuum, 14 steps): 51 s (44 atoms) and 1.7 min (66 atoms) on 16 vCPUs (AMD EPYC).", "r²SCAN+rVV10 single point with band energies (66 atoms, 8 k-points, bands at 22 k-points, cell with vacuum): 76 s on 16 vCPUs (AMD EPYC).", "r²SCAN+rVV10 single point with band energies, 2 runs (11 atoms, 45 k-points, bands at 1 k-point): 6 to 7 s each on 4 vCPUs (AMD EPYC).", "HSE06 single point with band energies (11 atoms, 45 k-points, bands at 6 k-points): 23 s on 16 vCPUs (AMD EPYC).", "Together these used 9.9 vCPU-hours.", "These runs were for 10 cuts of its faces together."]}}